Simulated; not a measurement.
{"formula": "Mg3Ga4Ge2", "space_group": "P-62m", "property": "orbital make-up of the electronic states", "method": {"name": "r²SCAN, with Löwdin's projections of the states", "program": "our DFT code", "known_error": "In our tests on 61 crystals, our DFT code and VASP agreed within 0.05 eV on a centre and 1 point on a share nine times in ten, but another choice of orbitals often changes a share by 10 to 60% of itself, and typically moves a centre by 0.1 eV, or by 0.3 for an early metal's d and 0.7 for a metal's p."}, "notes": ["Our DFT code projects the states on free atoms' orbitals, made orthogonal by Löwdin's method, and our own script averages over energy, so counts and shares are approximate.", "A shell's centre is the mean energy of the middle 80% of its filled states, over all its element's atoms, and its marks are the means around their 10% and 90% points. Its count includes its share of the bonds, so a formally empty shell has one too.", "Energies are from the Fermi level, and states are counted down to −17 eV. A shell may have gaps between its marks, so its centre is a mean and needn't be a level. Weight in a distant band can pull a mark far out, and the centre too.", "Densities of states are of both spins, and are converged to about 5%, except beside narrow peaks and in dips. Those at the Fermi level are averaged over about 0.1 eV, so beside a steep edge they take in its tail.", "The rest of the states lies in shells that aren't named, such as most elements' outer s, or in no orbital, as between the atoms. Most metals' empty p shells aren't projected on, so their neighbours' counts and shares take in part of that weight."], "values": {"filled_shells": {"Ga 4s": {"electrons_per_atom": 1.2, "centre_eV": -6.45, "lower_mark_eV": -10.7, "upper_mark_eV": -1.3}, "Ga 4p": {"electrons_per_atom": 2.3, "centre_eV": -4.34, "lower_mark_eV": -9.6, "upper_mark_eV": -1.1}, "Ge 4s": {"electrons_per_atom": 1.5, "centre_eV": -8.82, "lower_mark_eV": -11.1, "upper_mark_eV": -3.2}, "Ge 4p": {"electrons_per_atom": 3.5, "centre_eV": -3.37, "lower_mark_eV": -7.0, "upper_mark_eV": -0.9}}, "states_at_the_fermi_level_per_eV_per_atom": 0.33, "mean_states_per_eV_per_atom_in_ranges_from_the_fermi_level": {"−1.5 to 0 eV": 0.27, "−0.3 to 0 eV": 0.33, "0 to 0.3 eV": 0.33, "0 to 1.5 eV": 0.34}, "shares_at_the_fermi_level_percent": {"Ga 4p": 32, "Ge 4p": 23, "Ga 4s": 19, "Ge 4s": 5, "the rest": 21}, "states_at_the_fermi_level_per_eV_per_atom_of_its_element": {"Ga 4s": 0.14, "Ga 4p": 0.24, "Ge 4s": 0.07, "Ge 4p": 0.35}}, "structure": {"cell": {"a": 6.916, "c": 4.049}, "sites": [["Mg", "3f", 0.4111, 0, 0], ["Ga", "1a", 0, 0, 0], ["Ga", "3g", 0.7435, 0, 0.5], ["Ge", "2d", "1/3", "2/3", 0.5]], "relaxed_in": "r²SCAN", "starting_structure": "a calculated one from the Alexandria database"}, "ground_state": {"method": "r²SCAN", "program": "our DFT code", "energy_above_hull_meV_per_atom": 100, "magnetic_order": "none"}, "notes_on_the_results": {"notes": ["Within 1.5 eV of the Fermi level the density of states, per eV and atom and averaged over about 0.1 eV, is highest (0.41) at the upper end of that range. Within 1.5 eV of the Fermi level it is lowest (0.24) at −0.70 eV."]}, "run_times": {"this_property": ["Our DFT code, r²SCAN single point with density of states (9 atoms, 324 k-points, 1,936-point k-mesh for the density of states): 37 s on 4 vCPUs (AMD EPYC)."]}}